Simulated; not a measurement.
{"formula": "Y2Al", "space_group": "I4/mmm", "property": "relaxed structure and formation energy", "method": {"name": "r²SCAN", "program": "dft", "known_error": "On alloys and other crystals with few anions or none in our tests, it missed measured formation enthalpies by 0.05 eV per atom and volumes by 1.5% on average. Its competing phases and elements may have used any of our builds. Put on one zero, their energies agreed within 0.13 meV per atom in nine of ten, but about one magnetic run in fifty ended in another state."}, "notes": ["DFT took every step of the relaxation. No distortion of lower symmetry was looked for, except any that an order of spins or orbitals brings, so the crystal may be unstable against one.", "The hull is built from a list of measured and predicted phases of these elements, in the same method. Most of those were relaxed by a learned potential and then loosely by DFT, which in a few left the potential's cell as it was.", "In our tests the cohesive energies of 22 transition metals missed by 0.4 eV per atom on average, and a compound carries its elements' errors in proportion.", "The states at the Fermi level are averaged over about 0.1 eV.", "The formation energy is relative to hcp Y (ferromagnetic in r²SCAN, unlike the real metal; the moments lower that metal by about 40 meV per Y atom) and fcc Al."], "values": {"formation_energy_eV_per_atom": -0.281, "energy_above_hull_meV_per_atom": 55, "cohesive_energy_eV_per_atom": 4.22, "band_gap_eV": 0.0, "states_at_fermi_level_per_eV_per_atom": 0.72, "unenhanced_sommerfeld_coefficient_mJ_per_K2_per_mol_of_atoms": 1.7, "density_g_per_cm3": 4.19, "volume_Å3_per_atom": 27.06, "magnetic_order": "none", "dimensions_of_bonding": 3, "is_polar": false, "nearest_neighbours_Å": {"Y–Al": 3.15}, "neighbours": {"Y": "4 Al at 3.15 Å and 8 Y (4 at 3.46 and 4 at 3.74 Å)", "Al": "8 Y at 3.15 Å"}, "shortest_distances_of_other_pairs_Å": {"Al–Al": 3.46}, "lowest_mixture_of_other_formulas": [{"formula": "Y3Al2", "space_group": "I4/mcm", "share_of_atoms": 0.833, "formation_energy_eV_per_atom": -0.4, "structure_is_by_analogy": true}, {"formula": "Y", "share_of_atoms": 0.167}], "energy_above_that_mixture_meV_per_atom": 53, "lower_form_from_a_second_start": {"space_group": "I4/mmm", "cell": {"a": 3.662, "c": 12.119}, "sites": [["Y", "4e", 0, 0, 0.351], ["Al", "2a", 0, 0, 0]]}}, "measured": ["Measured on Y2Al (Pnma): density 4.344 g/cm³ (X-ray density)."], "structure": {"cell": {"a": 3.455, "c": 13.599}, "sites": [["Y", "4e", 0, 0, 0.3541], ["Al", "2a", 0, 0, 0]], "relaxed_in": "r²SCAN", "before_relaxation": {"source": "a calculated one from the Alexandria database", "space_group": "I4/mmm", "cell": {"a": 3.458, "c": 13.48}, "sites": [["Y", "4e", 0, 0, 0.3524], ["Al", "2a", 0, 0, 0]]}}, "notes_on_the_results": {"notes": ["Started from a learned potential's guess instead, DFT relaxes the crystal into another form, with space group I4/mmm and 27.08 Å³ per atom, which is 12 meV per atom lower. That form is antiferromagnetic, with moments of up to 0.31 μB within atomic spheres.", "Neighbours in that form: Y has 4 Al at 3.16 Å and 9 Y (4 at 3.56, 1 at 3.61 and 4 at 3.66 Å). Al has 8 Y at 3.16 Å [cube]. The shortest Al–Al distance is 3.66 Å.", "The other values and the later notes are of the crystal, and not of that form.", "The crystal lies 55 meV per atom above another structure of this formula, one from the Materials Project in space group Pnma. That structure has a formation energy of −0.336 eV per atom and 26.8 Å³ per atom, and is listed with 12 atoms in its primitive cell. On its own mesh of k-points, that structure's gap is zero in r²SCAN. The Materials Project or the COD lists a sample in that space group.", "No lower state came from starting with parallel or opposed spins."]}, "run_times": {"relaxation_and_ground_state": ["The learned potential PET-MAD, first guess at the structure, which DFT may not use (3 atoms): 8 s on 4 vCPUs (AMD EPYC).", "r²SCAN single point, 23 runs: from 3 s (3 atoms, 400 k-points, light settings) to 24 s (6 atoms, 288 k-points, spin-polarised, light settings) on 4 vCPUs (Intel Xeon), summing to 3.2 min.", "r²SCAN single point (6 atoms, 1,350 k-points, spin-polarised): 11 s on 16 vCPUs (Intel Xeon).", "r²SCAN relaxation, 3 runs (3 atoms): from 6 s (243 k-points, 4 steps) to 13 s (512 k-points, spin-polarised, 5 steps) on 4 vCPUs (Intel Xeon), summing to 28 s.", "r²SCAN relaxation, 3 runs: from 8 s (3 atoms, 2,700 k-points, 4 steps) to 20 s (3 atoms, 2,700 k-points, spin-polarised, 5 steps) on 16 vCPUs (Intel Xeon), summing to 37 s.", "r²SCAN single point with band energies (3 atoms, 512 k-points, bands at 255 k-points): 10 s on 4 vCPUs (Intel Xeon).", "Together these used 29 vCPU-minutes."]}}